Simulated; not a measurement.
{"formula": "Rb2TeBr6", "space_group": "Fm-3m", "property": "the gap in a hybrid whose exact exchange follows the crystal's screening at every distance", "method": {"name": "a range-separated dielectric-dependent hybrid, starting from the crystal as relaxed in r²SCAN+rVV10", "program": "dft", "run_in": "DD-RSH-CAM with spin–orbit coupling", "in_general": "DD-RSH-CAM (Chen et al., 2018, Phys. Rev. Materials 2, 073803) has full exact exchange at short range, and at long range a share 1/ε∞, by r²SCAN. Elements beyond Ni bring spin–orbit coupling, except beside some lanthanides. Zero-point motion is omitted. On 37 semiconductors without O or Cu, at measured cells, its mean error was 0.16 eV, and plain HSE06's 0.22. Many oxides' gaps are 0.5 to 1 eV too wide. The DFT code gives the permittivity, the screening and the levels. Our own scripts fit the range, and find the band edges, taking levels between the k-mesh's points from a like hybrid of shorter range."}, "notes": ["The share at long range is the inverse of the electronic permittivity, which by perturbation theory in r²SCAN is 3.99."], "structure": {"cell": {"a": 10.701}, "sites": [["Rb", "8c", 0.25, 0.25, 0.25], ["Te", "4a", 0, 0, 0], ["Br", "24e", 0.2528, 0, 0]], "relaxed_in": "r²SCAN+rVV10", "starting_structure": "a calculated one from the Materials Project"}, "values": {"band_gap_by_DD-RSH-CAM_in_eV": 3.19, "excess_of_the_least_direct_gap_over_the_band_gap_by_DD-RSH-CAM_in_eV": 0.34, "electronic_permittivity_by_r²SCAN": 3.99, "inverse_range_of_the_screening_in_Å⁻¹": 1.15}, "notes_on_the_results": {"notes": ["The DFT code calculated the crystal as relaxed in r²SCAN+rVV10, with no atom moved, and made its orbitals self-consistent in the dielectric-dependent hybrid DD-RSH-CAM. Here its share of exact exchange falls from 100% at short range to 25.0% at long range, and the rest is PBE's. The share is half way down when two electrons are 0.41 Å apart.", "The inverse range, μ = 1.15 Å⁻¹, is fitted to the screening, as calculated at 1242 wavevectors in the random-phase approximation on r²SCAN's bands.", "Band gap in DD-RSH-CAM, with spin–orbit coupling: 3.19 eV, indirect, from W to L. The least direct gap is 3.53 eV, at L. Without the coupling the band gap is 3.27 eV."]}, "run_times": {"this_calculation": ["r²SCAN DFPT permittivity and Born charges with their ground state (9 atoms, 4×4×4 k-mesh, further k-points of its own for the field's response): 22 s on 4 vCPUs (Intel Xeon).", "RPA@r²SCAN dielectric matrix at one q-point with its ground state (9 atoms, 1 k-point, 1,278 empty bands, 150 eV screening cutoff): 51 s on 16 vCPUs (AMD EPYC).", "DD-RSH-CAM single point (9 atoms, 3×3×3 k-mesh): 12 s on 16 vCPUs (AMD EPYC).", "DD-RSH-CAM's screened stand-in single point with band energies (9 atoms, 3×3×3 k-mesh, bands at 3 k-points): 22 s on 16 vCPUs (AMD EPYC).", "r²SCAN+SOC single point with band energies (9 atoms, 3×3×3 k-mesh, with a search for the band edges over many further k-points): 16 s on 16 vCPUs (AMD EPYC).", "DD-RSH-CAM+SOC single point (9 atoms, 3×3×3 k-mesh): 60 s on 16 vCPUs (AMD EPYC).", "DD-RSH-CAM's screened stand-in+SOC single point with band energies (9 atoms, 3×3×3 k-mesh, bands at 2 k-points): 89 s on 16 vCPUs (AMD EPYC).", "Together these used 68 vCPU-minutes."]}}